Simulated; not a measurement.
{"formula": "KTe2F9", "space_group": "P-1", "property": "band gap", "method": {"name": "HSE06, without phonons or spin–orbit coupling, but for the values that name the coupling", "program": "dft"}, "notes": ["The change that spin–orbit coupling makes to the gap is from HSE06 made self-consistent with it.", "Coordinates of k are in the reciprocal axes of the conventional cell."], "values": {"band_gap_eV": 6.14, "gap_type": "indirect", "valence_top_at": "zone-boundary point k = (0.5, −0.5, 0.5)", "conduction_bottom_at": "zone-boundary point k = (0.5, 0, −0.5)", "least_direct_gap_eV": 6.18, "least_direct_gap_at": "zone-boundary point k = (0.5, −0.5, 0.5)", "band_gap_with_spin_orbit_eV": 6.06, "gap_type_with_spin_orbit": "indirect, but nearly direct", "least_direct_gap_with_spin_orbit_eV": 6.08}, "structure": {"cell": {"a": 4.608, "b": 9.14, "c": 9.312, "alpha": 108.12, "beta": 94.77, "gamma": 96.7}, "sites": [["K", "2i", 0.1222, 0.2636, 0.0391], ["Te", "2i", 0.1372, 0.4126, 0.6777], ["Te", "2i", 0.3755, 0.9606, 0.6927], ["F", "2i", 0.0698, 0.4185, 0.3442], ["F", "2i", 0.1436, 0.5902, 0.1856], ["F", "2i", 0.1406, 0.9581, 0.8596], ["F", "2i", 0.2103, 0.7304, 0.4604], ["F", "2i", 0.2285, 0.2355, 0.7509], ["F", "2i", 0.2688, 0.049, 0.4146], ["F", "2i", 0.3457, 0.5623, 0.8682], ["F", "2i", 0.3624, 0.8971, 0.1451], ["F", "2i", 0.4885, 0.2065, 0.2594]], "relaxed_in": "r²SCAN+rVV10", "starting_structure": "a calculated one from the Materials Project"}, "ground_state": {"method": "r²SCAN+rVV10", "program": "dft", "energy_above_hull_meV_per_atom": 0, "band_gap_eV": 5.18, "band_gap_with_spin_orbit_eV": 5.1, "magnetic_order": "none"}, "notes_on_the_results": {"on_the_method": {"known_error": "In our tests on 19 halides to which it gave over 6 eV, HSE06 was 2 eV narrower than the measured gap on average."}}, "run_times": {"this_property": ["HSE06 single point with band energies (24 atoms, 16 k-points, bands at 4 k-points): 35 s on 16 vCPUs (AMD EPYC).", "HSE06 single point (24 atoms, 12 k-points): 17 s on 16 vCPUs (AMD EPYC).", "HSE06+SOC single point (24 atoms, 12 k-points): 85 s on 16 vCPUs (AMD EPYC).", "Together these used 37 vCPU-minutes."]}}